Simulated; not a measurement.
{"formula": "CuBeGaSe3", "space_group": "Cm", "property": "dielectric response", "method": {"name": "r²SCAN perturbation theory, at 0 K", "program": "dft"}, "notes": ["In our tests on crystals that have gaps under 1.5 eV and no Pb or Bi, the electronic permittivity was up to 40% off.", "Our six compounds of Cu had electronic permittivities 15 to 38% too high.", "The indices and the reflectance, at normal incidence, hold well below the gap and above the vibrations, and the polarisability is by Clausius and Mossotti's relation. A single permittivity is a mean over directions, and the single index and the reflectance follow from the mean electronic permittivity. The principal indices are listed lowest first, and the birefringence is their spread.", "Tensors have x along a and y in the plane of a and b, and a Born tensor is that of the atom at its site's listed position, with a row for each direction of the field. An element's sites are numbered in the structure's order.", "The listed frequencies are harmonic, at Γ and transverse, with each degenerate set given once. Stability away from Γ wasn't calculated.", "The static permittivity is for a cell that keeps its shape, so it leaves out any part from a piezoelectric strain.", "The remaining notes are on the crystal's structure and ground state.", "r²SCAN puts Cu's and Ag's filled d levels too high, so such a compound's gap is typically 0.6 to 1.1 eV too narrow, and can close."], "caution": "Some of these results are doubtful; see the notes after them.", "values": {"static_permittivity": 9.99, "electronic_permittivity": 7.68, "ionic_permittivity": 2.31, "refractive_index": 2.77, "principal_refractive_indices": [2.731, 2.772, 2.809], "birefringence": 0.077, "reflectance_below_the_gap": 0.221, "electronic_polarisability_Å3_per_formula_unit": 19.9, "static_permittivity_tensor": [[9.89, 0, -0.16], [0, 10.3, 0], [-0.16, 0, 9.77]], "electronic_permittivity_tensor": [[7.8, 0, -0.1], [0, 7.46, 0], [-0.1, 0, 7.77]], "born_charges_e": [{"site": "Cu", "mean": 0.77, "tensor": [[0.72, 0, 0.01], [0, 0.84, 0], [-0.16, 0, 0.75]]}, {"site": "Be", "mean": 1.76, "tensor": [[1.78, 0, 0.3], [0, 1.78, 0], [-0.25, 0, 1.73]]}, {"site": "Ga", "mean": 2.62, "tensor": [[2.63, 0, 0.09], [0, 2.73, 0], [-0.04, 0, 2.49]]}, {"site": "Se1", "mean": -1.79, "tensor": [[-1.94, 0, 0.28], [0, -2.2, 0], [0.57, 0, -1.24]]}, {"site": "Se2", "mean": -1.62, "tensor": [[-1.9, 0, -0.51], [0, -1.18, 0], [-0.25, 0, -1.78]]}, {"site": "Se3", "mean": -1.73, "tensor": [[-1.29, 0, -0.17], [0, -1.96, 0], [0.14, 0, -1.95]]}], "infrared_active_frequencies_cm-1": [70, 105, 107, 120, 173, 179, 188, 196, 202, 221, 255, 268, 410, 442, 510], "permittivity_that_each_adds": [0.03, 0.13, 0.02, 0.04, 0.07, 0.1, 0.17, 0.1, 0.0, 0.34, 0.23, 0.25, 0.35, 0.28, 0.21], "other_optical_frequencies_cm-1": [], "highest_polar_longitudinal_frequency_cm-1": 532}, "structure": {"cell": {"a": 12.736, "b": 3.841, "c": 5.482, "beta": 115.42}, "sites": [["Cu", "2a", 0, 0, 0], ["Be", "2a", 0.3395, 0, 0.3417], ["Ga", "2a", 0.6694, 0, 0.6829], ["Se", "2a", 0.1771, 0, 0.4139], ["Se", "2a", 0.4933, 0, 0.7338], ["Se", "2a", 0.8373, 0, 0.1153]], "relaxed_in": "r²SCAN", "starting_structure": "a calculated one, made by putting other elements into a structure from the Materials Project or the Crystallography Open Database and relaxing it with the learned potential PET-OMat"}, "ground_state": {"method": "r²SCAN", "program": "dft", "energy_above_hull_meV_per_atom": 27, "magnetic_order": "none"}, "notes_on_the_results": {"notes": ["The k-mesh may be coarse for the vibrations. It wasn't refined further, since a small error in their forces would change the static permittivity by under 4%.", "The least direct gap is only 1.05 eV in r²SCAN, whose gaps are usually too narrow, so the electronic permittivity and the figures that follow from it may be too large. In our tests r²SCAN's ε∞ was 7% above measurement in GaAs, but 29% in Cu₂O, whose band edge has d states.", "Of the 2.31 that the ions add to the mean permittivity, 0.35 comes from the vibration at 410 cm⁻¹ (kinetic energy 91% Be), 0.34 from that at 221 cm⁻¹ (56% Se and 44% Ga) and 0.28 from that at 442 cm⁻¹ (94% Be). The lowest vibration that adds 0.1 or more is at 105 cm⁻¹ (73% Se and 18% Ga), and adds 0.13. The polar vibrations' mean frequency, weighted by what each adds and taken over inverse squares, is 221 cm⁻¹. That leaves out those under 105 cm⁻¹, which together add only 0.03.", "The lowest optical vibration's kinetic energy is 43% Se, 38% Cu and 19% Ga, and the highest one's 95% Be."], "on_the_method": {"known_error": "In our tests against measurements, in r²SCAN, electronic permittivities over 5, in transition metals' compounds, were typically 16% too high (12 crystals), and static ones under 20 in those compounds were 13% off (10, mostly measured at room temperature)."}}, "run_times": {"this_property": ["r²SCAN DFPT Γ-point phonons, permittivity and Born charges with their ground state (6 atoms, 192 k-points, 1,296-point k-mesh for the density and further k-points of its own for the field's response): 2.0 min on 16 vCPUs (AMD EPYC)."]}}